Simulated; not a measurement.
{"material": "amorphous W₄₅B₃₂Ta₂₃", "nominal_atomic_percent": {"B": 32.0, "Ta": 23.0, "W": 45.0}, "how_its_cells_were_made": "The learned potential PET-MAD-S 1.6 cooled 6 melts of about 100 atoms (starting temperature 4500 K) at 120 K/ps, with its pressure corrected to DFT's, to 45% of their starting temperature, and then to 300 K in a few ps. VASP, in r²SCAN at one k-point, without spin, then relaxed each glass's atoms and volume at 0 K. So fast a quench leaves more disorder than a real glass has, and the composition may really crystallise or unmix.", "cells": 6, "density": {"method": "The volume that VASP's r²SCAN gave after the learned potential's quench.", "known_error": "Against 31 measured amorphous metals it was 3% high on average, and its root-mean-square error in a change was 9%.", "g_per_cm3": 15.8}, "resistivity": {"method": "Calculated by the Kubo–Greenwood formula, in r²SCAN without spin, by our plane-wave PAW DFT code, at 500 eV on a shifted 3×3×3 mesh. The formula's delta function is broadened to a half-width of 0.1 eV at 1/e of its height. The cells' conductivities are averaged over the axes and then over the cells. The structure is VASP's relaxed one, with no thermal motion, so the temperature enters only by the Fermi function. Spin–orbit coupling, localisation beyond the cell, and a real sample's impurities, voids and surfaces are left out.", "known_error": "It narrowly missed our bar on 93 measured amorphous metals with under 40% of Mn, Fe and Co. It was about 10% low on average, and the root-mean-square error of the logarithm was 26% (32% among films), against 53% for one constant. By a split made afterwards, the 71 that are based on transition metals give 21% against 28%, with 83% of clearly different pairs in the right order, where our bar is 85%. All ten that measure over 300 µΩ cm came out at 0.4 to 0.7 of that. Only one of the 93 held nitrogen, and none was a boride or phosphide of an early transition metal.", "numerical_tests": "In tests on other cells, a 4×4×4 mesh moved seven resistivities by −2 to +7%. In PBEsol, 200 atoms moved three glasses' by about 1%, and raised a better conductor's by 19%. Our own sum on VASP's matrix elements agreed within 3% in three cells, in r²SCAN and PBEsol.", "cautions": ["Some of these results are doubtful; see the notes after them."], "at_300_k_microohm_cm": 172.0, "its_standard_error_over_the_cells": 3.0, "by_cell_microohm_cm": {"1": 174.0, "2": 161.0, "3": 179.0, "4": 181.0, "5": 169.0, "6": 168.0}, "at_other_broadenings_microohm_cm": {"0.05 eV": 178.0, "0.2 eV": 171.0, "0.4 eV": 167.0}, "notes_on_the_results": {"cautions": ["In cells 3 and 4, the program found no broadening at which the conductivity is level at 300 K.", "Among the checked alloys that were calculated at 100 to 200 µΩ cm, one constant did as well as this method (22%), so a small difference from another such alloy may not be real."]}}, "thermal_conductivity": {"method": "The electrons' part is from the same Kubo–Greenwood sums, in r²SCAN without spin, by our plane-wave PAW DFT code. The vibrations' part is by the harmonic theory of Allen and Feldman, in r²SCAN without spin, by our plane-wave PAW DFT code. That relaxed the atoms of cells 1 and 2 again, and found the force constants by perturbation theory, at 500 eV and Γ with the levels smeared by 0.2 eV. They were interpolated to 4×4×4 wavevectors, and the theory's delta function was given a standard deviation of 0.56 to 0.57 meV. The structure is frozen at every temperature. Anharmonicity and the long free paths of sound waves are left out.", "known_error": "It failed our check on 17 totals from laboratories, with a root-mean-square error of the logarithm of 44%, against 42% for a guess from one resistivity for all. Without one paper's three Fe–Sn films, whose values are indirect, those are 27 and 39%. By a split made afterwards, the seven non-magnetic ones, all bulk glasses of Zr or Pd, give 9 and 15%, but are too few to judge by. The electrons' part has the resistivity's error. In five non-magnetic glasses the vibrations' part was 0.4 to 0.8 of what the measured total leaves after the Wiedemann–Franz law. Only room temperature was compared.", "total_at_300_k_w_per_m_k": 4.71, "electrons_part_at_300_k_w_per_m_k": 4.19, "their_lorenz_number_v2_per_k2": 2.4e-08, "vibrations_part_at_300_k_w_per_m_k": 0.52, "total_by_temperature_w_per_m_k": {"100 K": 1.85, "150 K": 2.59, "200 K": 3.31, "250 K": 4.01, "300 K": 4.71, "400 K": 6.11, "500 K": 7.52, "600 K": 8.93}}, "thermopower": {"method": "The same Kubo–Greenwood sums, in r²SCAN without spin, by our plane-wave PAW DFT code.", "known_error": "It isn't converged in the mesh or the broadening, and halving or doubling that flipped its sign in about a third of 270 alloys. In three papers' nine glasses, eight of them based on Ca or Ga, its sign was right, and its root-mean-square error was 4 µV/K, against 6 for guessing zero. It didn't follow their changes with composition.", "at_300_k_microvolt_per_k": -4.5, "its_standard_error_over_the_cells": 1.0, "at_other_broadenings_microvolt_per_k": {"0.05 eV": -6.8, "0.2 eV": -1.4}}, "density_of_states": {"method": "Our sums over the same levels, in r²SCAN without spin, by our plane-wave PAW DFT code, each broadened by exp(−x²/s²) with s = 0.15 eV, and counting both spins.", "known_error": "It wasn't checked against measurements. A measured Sommerfeld coefficient is larger than the bare one, by the electrons' coupling to vibrations and spins.", "at_the_fermi_level_per_ev_and_atom": 0.44, "bare_sommerfeld_coefficient_mj_per_k2_and_mole_of_atoms": 1.0, "by_depth_below_the_fermi_level_per_ev_and_atom": {"0.5 eV": 0.5, "1 eV": 0.6, "1.5 eV": 0.7, "2 eV": 0.8, "2.5 eV": 0.82, "3 eV": 0.83, "3.5 eV": 0.8, "4 eV": 0.74, "4.5 eV": 0.58, "5 eV": 0.46, "5.5 eV": 0.4, "6 eV": 0.37, "6.5 eV": 0.31, "7 eV": 0.22, "7.5 eV": 0.15, "8 eV": 0.15}}, "thermodynamics": {"method": "Our harmonic sums over the modes of cells 1 and 2, in r²SCAN without spin, by our plane-wave PAW DFT code, at constant volume and with no part for electrons or spins.", "known_error": "They weren't checked against measurements. They leave out anharmonicity, expansion, the glass transition and the configurational entropy.", "heat_capacity_j_per_g_k": {"100 K": 0.098, "150 K": 0.125, "200 K": 0.142, "250 K": 0.155, "300 K": 0.164, "400 K": 0.175, "500 K": 0.181, "600 K": 0.185}, "vibrational_entropy_at_300_k_j_per_k_and_mole_of_atoms": 27.8, "zero_point_energy_mev_per_atom": 50.4}, "run_times": ["r²SCAN ground state and Kubo–Greenwood sums in our DFT code, 6 runs (98 to 102 atoms): 156 to 196 s each on 16 vCPUs (AMD EPYC).", "r²SCAN relaxation, perturbation theory and Allen–Feldman sums in our DFT code, 2 runs (98 to 102 atoms): 501 to 569 s each on 16 vCPUs (AMD EPYC)."]}